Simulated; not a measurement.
{"step": "SiCl3I* → SiCl3* + I*", "face": "δ-Ni₂Si(100)", "about": "Part of a network of reactions for the thermal atomic layer deposition of Ni2Si on itself. The slab was cut from the crystal at rev-vdW-DF2's lattice (a = 5.016, b = 3.715, c = 7.040 Å), and is 6.9 Å thick, with its lowest 44% of atoms held and Ni outermost. In rev-vdW-DF2 it had the lowest surface energy, by only 1 to 3%, of 57 endings of 9 low-index faces that aren't polar, each in its smallest cell, at chemical potentials midway between those of the film's equilibria with its two neighbouring solids. In rev-vdW-DF2's tests of this slab with Cl, CO and an adatom, a finer k-mesh than the energies' moved an energy of adsorption by up to 0.007 eV (0.5%), a wider cell (where the site was the same) by 0.009 eV (0.7%), and more held layers by 0.07 eV (5.0%), where the percentages are of those energies' mean size. The film is taken to be this form of the crystal, though it may grow in another, or be amorphous.", "method": "Plane-wave PAW DFT in our DFT code. rev-vdW-DF2 made the structures and vibrations, from starts that learned potentials proposed, and r²SCAN+rVV10, optB88-vdW and RPBE are single points on those structures. optB88-vdW is close kin to rev-vdW-DF2, so their agreement shows little, and RPBE has no dispersion, so it binds large fragments too weakly. A star marks what is adsorbed. Each fragment is alone in its cell on a clean face, where a film that grows is crowded and rough. Energies are electronic, with no zero-point energy unless they say so. The slab is Ni48Si24, with its lowest 32 atoms held, in a cell of 1.05 nm² by 25 Å, with a dipole correction. Its k-mesh is 2×2 shifted for structures and 3×3 for energies, which are extrapolated from a Gaussian smearing of 0.2 eV. Each energy had a search for lower electronic states. rev-vdW-DF2's also tested for a magnet, and the other methods have spin only where it found one. Wavenumbers are with the slab held still, so by the reduced mass the stretch of a bond to one of its atoms is too low, by up to about half where that atom is much the lighter. Reactants and products are each at their lowest found, and apart, from runs that aren't among those timed here. For a metal complex that any cycle doses, a whole silane, H2, O2, O3 and N2O, that is only among the forms in which it lands from the gas. Free molecules and solids were relaxed in rev-vdW-DF2 too, in cells and meshes of their own, and each method has one cutoff for them and the slab. Atoms count as bonded within 1.22 times the sum of their covalent radii plus 0.1 Å, and hollows of different stacking aren't told apart.", "search": "The learned potential PET-MAD began 18 scans and 40 guesses with the bonds half made, and refined the lowest, which it also tried at 24 other places. Another learned potential climbed from 32 copies of the lowest tops. DFT tried 4 of the lowest paths, and a lower one may exist. Moves between sites and conformers are taken to be faster than the step. One calculator jumped between all these structures, which is the likely cause of any warning on its trajectory's energy.", "known_errors": ["Against 15 barriers of small molecules on Ru, Rh, Ir and NiAl, derived from measurements (three are those of functionals that match molecular beams, one of them RPBE), the mean absolute error was 0.41 eV (46% of the mean size) in rev-vdW-DF2, 0.50 (55%) in r²SCAN+rVV10, 0.35 (39%) in optB88-vdW and 0.16 (18%) in RPBE. On average rev-vdW-DF2 put the 7 from the gas 0.56 eV (77%) too low, the 5 splittings on the surface 0.29 eV (31%) too low and the 3 recombinations 0.28 eV (22%) too high. In rev-vdW-DF2, 29 differences between them of over 0.2 eV (0.87 on average) were 58% off, and 86% had the right sign. So rev-vdW-DF2 missed our pass mark (0.2 eV and 25%, with differences under 50% off and 85% right in sign). RPBE met it. Trends between faces are barely tested. No measured case had a halogen, a precursor or a large ligand, or was on Mo or a silicide.", "A random 162 steps were searched again on PET-MAD alone, about three times as hard and from another seed. In rev-vdW-DF2 its top was over 0.1 eV lower (about 14% of a typical barrier) in 24, and that much higher in 11. Only 10 of the lower ones were converged saddles that lead to the products, and those were at most 0.5 eV lower.", "As a test of the program alone, VASP made r²SCAN+rVV10 single points on the same structures for 1099 steps of smaller fragments without spin. Its barriers differed from our DFT code's by a mean 0.004 eV (0.6% of their mean size), and by at most 0.03."], "outcome": "The top is a saddle that was converged on DFT's forces, with a negative curvature along its mode. DFT relaxations from its two sides gave the structures before and after it. Those could stop at 0.05 eV/Å, so either may be a shelf and no true minimum.", "top_above_the_reactants_eV": {"rev-vdW-DF2": 0.4, "r²SCAN+rVV10": 0.59, "optB88-vdW": 0.41, "RPBE": 0.54, "range": "0.19 eV, 39% of their mean size (0.19 eV without RPBE)"}, "top_above_the_free_molecule_eV": {"rev-vdW-DF2": -0.91, "r²SCAN+rVV10": -0.92, "optB88-vdW": -0.94, "RPBE": 0.33, "range": "1.27 eV, 164% of their mean size (0.03 eV without RPBE)", "signs": "differ, but only by RPBE's"}, "reaction_energy_eV": {"rev-vdW-DF2": -1.64, "r²SCAN+rVV10": -1.72, "optB88-vdW": -1.58, "RPBE": -1.48, "range": "0.24 eV, 15% of their mean size (0.14 eV without RPBE)", "signs": "agree"}, "rates": {"about": "By transition-state theory, at kT/h over the highest in free energy of the top and the two sides, with no tunnelling, diffusion or count of equivalent paths. Where two fragments meet, a constant is per site, and is to be multiplied by both coverages. The adsorbate's atoms vibrate harmonically on a rigid slab, with imaginary modes and those under 50 cm⁻¹ raised to that, which understates the entropy of what is loosely bound.", "°C": [200, 300, 400], "forward": {"rev-vdW-DF2_zero_point_change_to_the_top_eV": -0.04, "rev-vdW-DF2_prefactor_over_the_top_at_300_°C_per_s": "8.8e+12", "log10_rate_constant_per_s": {"rev-vdW-DF2": [9.0, 9.7, 10.2], "r²SCAN+rVV10": [7.0, 8.1, 8.8], "optB88-vdW": [8.9, 9.6, 10.2], "RPBE": [7.5, 8.5, 9.2], "range": [2.0, 1.6, 1.4], "range_without_RPBE": [2.0, 1.6, 1.4]}}, "backward": {"rev-vdW-DF2_zero_point_change_to_the_top_eV": -0.02, "rev-vdW-DF2_prefactor_over_the_top_at_300_°C_per_s": "7.0e+12", "log10_rate_constant_per_s": {"rev-vdW-DF2": [-8.7, -4.9, -2.2], "r²SCAN+rVV10": [-11.6, -7.3, -4.3], "optB88-vdW": [-8.1, -4.4, -1.8], "RPBE": [-8.5, -4.8, -2.1], "range": [3.5, 2.9, 2.5], "range_without_RPBE": [3.5, 2.9, 2.5]}}, "from_the_gas": {"about": "Of an ideal gas that is trapped at every collision, and then either leaves or takes this step, on 15 sites a nm².", "collisions_per_site_and_s_at_10_Pa": [5000.0, 4500.0, 4200.0], "log10_chance_per_collision": {"rev-vdW-DF2": [0.0, 0.0, 0.0], "r²SCAN+rVV10": [0.0, 0.0, 0.0], "optB88-vdW": [0.0, 0.0, 0.0], "RPBE": [-8.0, -7.2, -6.6], "range": [8.0, 7.2, 6.6], "range_without_RPBE": [0.0, 0.0, 0.0]}}}, "in_rev-vdW-DF2": {"apart": {"SiCl3I*": "Cl to 1 Ni; I to 1 Ni", "SiCl3*": "Si to 2 Ni; Cl to 1 Ni", "I*": "I to 2 Ni"}, "along_the_path": {"before": {"eV_against_the_top_on_the_structures_mesh": -0.14, "parting_Si2–I5_Å": 2.49, "bonded": "Cl to 1 Ni (×2); I to 1 Ni"}, "top": {"eV_against_the_top_on_the_structures_mesh": 0.0, "parting_Si2–I5_Å": 2.88, "bonded": "Cl to 1 Ni (×2); I to 1 Ni and 1 Si"}, "after": {"eV_against_the_top_on_the_structures_mesh": -1.22, "parting_Si2–I5_Å": 4.06, "bonded": "Cl to 1 Ni (×2); Si to 2 Ni and 1 Si; I to 1 Ni and 1 Si"}}, "at_the_top": {"bonds_to_the_slab_Å": {"Cl1–Ni(s)": [2.29], "Cl4–Ni(s)": [2.27], "I5–Ni(s)": [2.56], "I5–Si(s)": [2.94]}, "own_bonds_Å": {"Cl1–Si2": 2.21, "Si2–Cl3": 2.09, "Si2–Cl4": 2.18, "Si2–I5": 2.88}, "bader_charge_e": -0.36, "bader_charges_e": {"Cl1": -0.64, "Si2": 1.78, "Cl3": -0.7, "Cl4": -0.66, "I5": -0.15}, "work_function_eV": {"clean": 4.95, "with_it": 4.99}, "d_band_centre_of_the_bonded_atoms_when_clean_eV": -1.43, "largest_move_of_a_slab_atom_Å": 0.23, "wavenumbers_cm-1": "57i 29 35 46 50 75 93 101 114 163 205 221 338 382 497", "structure_Å": "Cl1 0.00 0.00 2.35; Si2 2.00 -0.63 3.05; Cl3 1.70 -0.86 5.10; Cl4 2.06 -2.68 2.31; I5 4.40 0.45 1.87; Ni(s) -0.21 0.09 0.08; Ni(s) 2.37 -2.47 0.08; Si(s) 5.78 1.08 -0.65; Ni(s) 4.15 -0.58 -0.46"}}, "notes": ["SiCl3I* is taken as it lands from the gas, with no full bond from its Si to the slab. A form with one may be much lower, and may be the one in which it lands on another face."], "run_times": ["a search for a fragment's poses with the learned potential PET-MAD (77 atoms): 519 s on 16 vCPUs (AMD EPYC).", "a search for a step's saddles with the learned potential PET-MAD (77 atoms): 536 s on 16 vCPUs (AMD EPYC).", "rev-vdW-DF2 search for a saddle and its ends in our DFT code, with the learned potential PET-MAD choosing the steps, 2 runs (77 atoms): 463 to 1,452 s each on 16 vCPUs (AMD EPYC, Intel Xeon).", "rev-vdW-DF2 relaxation of a slab in our DFT code (72 atoms): 23 s on 16 vCPUs (AMD EPYC).", "rev-vdW-DF2 single point on a slab in our DFT code, with a search for lower electronic states, 3 runs (72 to 77 atoms): 17 to 257 s each on 16 vCPUs (AMD EPYC).", "r²SCAN+rVV10 single point on a slab in our DFT code, with a search for lower electronic states, 2 runs (72 to 77 atoms): 100 to 566 s each on 16 vCPUs (AMD EPYC, Intel Xeon).", "optB88-vdW single point on a slab in our DFT code, with a search for lower electronic states, 2 runs (72 to 77 atoms): 37 to 67 s each on 16 vCPUs (AMD EPYC, Intel Xeon).", "RPBE single point on a slab in our DFT code, with a search for lower electronic states, 2 runs (72 to 77 atoms): 30 to 85 s each on 16 vCPUs (AMD EPYC, Intel Xeon).", "searches for saddles and their ends with a learned potential, and not DFT (77 atoms): 15 s on one shared H100.", "rev-vdW-DF2 force constants of an adsorbate by finite differences in our DFT code (77 atoms): 542 s on 16 vCPUs (Intel Xeon)."]}